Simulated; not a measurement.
{"formula": "Ba2PN3", "space_group": "Cmce", "property": "electric field gradients and quadrupole couplings", "method": {"name": "r²SCAN", "program": "dft", "known_error": "In our tests on 74 crystals, 83 quadrupole couplings of various elements lay typically 10% from the measured ones, and within 25% four times in five, though small ones can be far off."}, "notes": ["The gradients are for atoms at rest. Vzz is the tensor's principal value of largest size. A coupling is the size of eQVzz/h, for the isotope's tabulated quadrupole moment Q (Stone, IAEA, INDC(NDS)-0833, 2021). A site's number counts its element's sites in the structure's order.", "The remaining notes are on the crystal's structure and ground state.", "The gap in r²SCAN is typically 20 to 30% too narrow, by our tests."], "caution": "The crystal's structure or ground state is in some doubt; see the notes after the results.", "values": {"sites": {"Ba1": {"Vzz_1e21_V_per_m2": 9.89, "asymmetry": 0.37, "isotope": "137Ba", "quadrupole_coupling_size_MHz": 56.4, "highest_NQR_line_MHz": 28.9}, "Ba2": {"Vzz_1e21_V_per_m2": 18.2, "asymmetry": 0.18, "isotope": "137Ba", "quadrupole_coupling_size_MHz": 104, "highest_NQR_line_MHz": 52.2}, "P": {"Vzz_1e21_V_per_m2": -6.17, "asymmetry": 0.46}, "N1": {"Vzz_1e21_V_per_m2": 5.79, "asymmetry": 0.17, "Vzz_axis": "at 15° to its shortest bond (to P)", "isotope": "14N", "quadrupole_coupling_size_MHz": 2.86, "highest_NQR_line_MHz": 2.27}, "N2": {"Vzz_1e21_V_per_m2": 3.09, "asymmetry": 0.14, "Vzz_axis": "towards a neighbouring P", "isotope": "14N", "quadrupole_coupling_size_MHz": 1.53, "highest_NQR_line_MHz": 1.2}, "N3": {"Vzz_1e21_V_per_m2": 3.52, "asymmetry": 0.02, "Vzz_axis": "towards a neighbouring P", "isotope": "14N", "quadrupole_coupling_size_MHz": 1.74, "highest_NQR_line_MHz": 1.31}}}, "structure": {"cell": {"a": 5.513, "b": 11.546, "c": 12.626}, "sites": [["Ba", "8f", 0, 0.0529, 0.1425], ["Ba", "8f", 0, 0.1411, 0.5755], ["P", "8f", 0, 0.2406, 0.3265], ["N", "8e", 0.25, 0.2775, 0.25], ["N", "8f", 0, 0.1016, 0.3509], ["N", "8f", 0, 0.1753, 0.9293]], "relaxed_in": "r²SCAN", "starting_structure": "a calculated one from the Alexandria database"}, "ground_state": {"method": "r²SCAN", "program": "dft", "energy_above_hull_meV_per_atom": 41, "magnetic_order": "none"}, "notes_on_the_results": {"notes": ["By Löwdin's projections, N1's p orbital along the axis of Vzz holds 1.28 electrons, and the two across it 1.57 each on average; N2's p orbital along the axis of Vzz holds 1.34 electrons, and the two across it 1.50 each on average; N3's p orbital along the axis of Vzz holds 1.34 electrons, and the two across it 1.51 each on average. These counts move charge from anions to cations, so they compare only between sites with like neighbours, and to about 0.03 electron. In our tests such counts followed large changes of a gradient, but not always those of about 10%.", "The remaining notes are on the crystal's structure and ground state.", "The crystal lies 41 meV per atom above another structure of this formula, one built by analogy with a form of Sr₂CrN₃, in space group P-1."]}, "run_times": {"this_property": ["r²SCAN single point with electric field gradients (24 atoms, 147 k-points): 9 s on 16 vCPUs (AMD EPYC).", "r²SCAN single point (24 atoms, 147 k-points): 11 s on 16 vCPUs (AMD EPYC).", "Together these used 5.3 vCPU-minutes."]}}